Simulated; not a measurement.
{"formula": "Tl3LaNp2S6", "space_group": "C2/m", "property": "electric field gradients and quadrupole couplings", "method": {"name": "r²SCAN+rVV10", "program": "dft", "known_error": "In our tests on 74 crystals, none a known magnet or with a U, 83 quadrupole couplings lay typically 10% from the measured ones, but small ones can be far off, and in four salts with nearly degenerate d orbitals Fe's Mössbauer splittings were mostly 1.6 to 3 times too large."}, "notes": ["The gradients are for atoms at rest. Vzz is the tensor's principal value of largest size. A coupling is the size of eQVzz/h, for the isotope's tabulated quadrupole moment Q (Stone, IAEA, INDC(NDS)-0833, 2021). A site's number counts its element's sites in the structure's order.", "Spin–orbit coupling is left out, which can move the gradients at and beside Tl and Np. In our tests it moved some heavy elements' by next to nothing, and Bi's in Bi₂Se₃ by over half.", "We haven't compared a gradient at Tl1 and Tl2 with measurement, so the known error doesn't cover it.", "The gradients are those of the magnetic state, whose order, uneven filling of the orbitals or slight distortion can give a site a gradient or an asymmetry that the structure's symmetry forbids. Where it makes a site's atoms differ, the largest is given. An NQR line leaves out the hyperfine field of that order, which would split it.", "The remaining notes are on the crystal's structure and ground state.", "A partly filled 5f shell has several states in r²SCAN, and a calculation can end in one that is up to 0.1 eV per atom above the lowest, with another gap and another ranking of the magnetic orders.", "The ground state's moments on neptunium are the spins alone, without the orbital moments that spin–orbit coupling brings. The real moments on neptunium, and their order, may be quite different, or they may vanish.", "r²SCAN puts the filled 5f levels of neptunium too high and the empty ones too low, so the real gap may be much wider than r²SCAN's.", "With spin–orbit coupling a gap in r²SCAN+rVV10 is usually too narrow, so it needn't be nearer the real one than the gap without.", "r²SCAN+rVV10 can choose the wrong magnetic order, or give one to a crystal that really has none."], "structure": {"cell": {"a": 7.211, "b": 12.481, "c": 7.755, "beta": 108.03}, "sites": [["Tl", "2a", 0, 0, 0], ["Tl", "4g", 0, 0.3341, 0], ["La", "2d", 0, 0.5, 0.5], ["Np", "4h", 0, 0.1667, 0.5], ["S", "4i", 0.2268, 0, 0.7032], ["S", "8j", 0.2391, 0.3294, 0.7054]], "relaxed_in": "r²SCAN+rVV10", "starting_structure": "a calculated one from the Alexandria database"}, "values": {"sites": {"Tl1": {"Vzz_1e21_V_per_m2": -5.94, "asymmetry": 0.41}, "Tl2": {"Vzz_1e21_V_per_m2": -5.56, "asymmetry": 0.31}, "La": {"Vzz_1e21_V_per_m2": 6.62, "asymmetry": 0.12, "Vzz_axis": "at 60° to its shortest bond (to S)", "isotope": "139La", "quadrupole_coupling_size_MHz": 33.0, "highest_NQR_line_MHz": 7.06}, "Np": {"Vzz_1e21_V_per_m2": null}, "S1": {"Vzz_1e21_V_per_m2": 1.55, "asymmetry": 0.11, "isotope": "33S", "quadrupole_coupling_size_MHz": 2.6, "highest_NQR_line_MHz": 1.31}, "S2": {"Vzz_1e21_V_per_m2": 1.67, "asymmetry": 0.12, "isotope": "33S", "quadrupole_coupling_size_MHz": 2.81, "highest_NQR_line_MHz": 1.41}}}, "ground_state": {"method": "r²SCAN+rVV10", "program": "dft", "energy_above_hull_meV_per_atom": 13, "magnetic_order": "antiferromagnetic"}, "notes_on_the_results": {"notes": ["In 10²¹ V/m², Vzz comes out as +15.7 (asymmetry 0.05) at Np. That isn't given as a value, since the f shell may be partly filled, and this calculation can't be relied on for which of its orbitals are filled."]}, "run_times": {"this_property": ["r²SCAN+rVV10 single point with electric field gradients (24 atoms, 72 k-points, spin-polarised): 16 min on 16 vCPUs (Intel Xeon)."]}}